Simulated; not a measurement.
{"property": "binding of a point defect to a dislocation", "host": "SiC", "host_structure": "4H", "dislocation": "basal 30° Shockley partial", "burgers_vector": "1/3⟨1-100⟩, 1.78 Å long", "line": "⟨11-20⟩", "glide_plane": "(0001)", "core": "Si core", "form": "glide set, with its core atoms paired along the line", "defect": "Cr in place of Si", "series": ["Substitutes for Si, and its vacancy, at the basal 30° Shockley partial (Si core) in 4H-SiC, by defect", "Cr in place of Si at the dislocations of 4H-SiC, by dislocation"], "definition": "The defect's energy in the perfect crystal less that at its best place found at the core, each over the same cell without it, so that a positive value means attraction. The defect is defined by the atoms added and removed, and may take any shape. The main value has the Fermi level at the middle of each method's own gap, and on each side the charge that HSE06 makes stable there, among those found. The cores' own bands keep their filling.", "cell": "A periodic cell of 896 atoms, 12.3 Å long along the line, has two straight dislocations of opposite sign, joined by a ribbon of single Shockley stacking fault. Each lies 17 Å from the nearest other, and the cell was strained to cancel its mean stress, except along the line. The two cores are chemically unlike. One dislocation takes the defect.", "method": "Plane-wave PAW DFT in our DFT code, at 0 K, with no vibrations or spin–orbit coupling. Every run has a cutoff of 330 eV (the middle of its fade, and below the program's default for many elements) and Gaussian smearing of 0.01 eV. r²SCAN relaxed the structures, at its own lattice. The values in HSE06 and a dielectric-dependent r²SCAN hybrid (15.1% exact exchange, which is 1/ε∞ in r²SCAN) are single points on those. Each supercell's energy follows our DFT code's search for lower electronic states, magnetic ones included. The reference is a perfect supercell of 896 atoms with the same length along the line. Forces are under 0.02 eV/Å, at the k-point (¼, ¼, ¼). Charged cells have Kumagai and Oba's correction, with r²SCAN's static permittivity (a mean of 10.0), and the two cells are aligned by the potential at the atoms farthest from the cores. A charge counts only where our own test finds its carriers bound to the defect, and not spread through the cell or along a core. A carrier that only a hybrid's own relaxation would trap is missed.", "search": "At the core the learned potential PET-OMat made 62 relaxations, from unlike sites and from random leaps. At each charge of the main search another learned potential relaxed 40 starts. DFT relaxed 24 structures: the lowest of those and some sites picked for their strain or bonding, and at other charges its own lowest and some with a bond opened. The perfect crystal was searched likewise, with 10 in DFT.", "known_errors": "This kind of calculation missed its small check against measurements. In Si, r²SCAN binds neutral O 44% and neutral B 90% more strongly than measured, and neutral Au 53% more weakly, though measurements average over sites. A weaker check of sites, mostly against images of nitride alloys, passed with 9 of 10: in eight cases in GaN, AlN and diamond (four from one experiment) r²SCAN puts the solute on the observed side of the core, as its size alone would, and in GaN it picks the dislocation that gathers more Al, but not the one that gathers more Mg. Binding energies in other hosts, and the charge levels, are unchecked. In 15 repeats, a cell with 1.8 times the atoms changed r²SCAN's binding by 0.025 eV (3%) on average, and by up to 0.08 eV (20%) for a charged dopant in GaAs. In 5, a longer line changed it by 0.016 eV (1%) on average. In 29 random cases, two searches from different seeds, one twice as wide and neither with exchanges of atoms, gave main values within 0.05 eV in 25. For a vacancy and an interstitial in SiC they differed by 0.6 and 0.7 eV (19 and 66%). In 6 cases the energy at some charge differed by over 0.1 eV, so the other charges and the levels are less sure. On 67 bindings in 14 semiconductors, r²SCAN in VASP differed by 0.024 eV (2%) on average, and at most by 0.18 eV (43%), for Cu in InP. That leaves out five in which VASP ended in another spin state, and those in which it gave no value. In 58 tests of r²SCAN, PBEsol and RPBE on small cells, these settings gave forces within 0.5% of those at 600 eV with the default cores.", "charge": {"at_the_core": 0, "in_the_perfect_crystal": 0}, "binding_energy_eV": {"r²SCAN": 0.48, "HSE06": 0.43, "dielectric-dependent r²SCAN hybrid": 0.45}, "agreement": "All find attraction. They span 0.05 eV, or 11% of their mean size.", "by_charge": {"+2": {"r²SCAN at the core": "4 C at 1.95–2.06 Å, 2.0 μB, but not stable while the clean core is neutral, so the core itself may hold these carriers", "r²SCAN in the perfect crystal": "4 C at 1.85–1.87 Å, 0.0 μB, and metastable, as freeing carriers to a band gains 0.38 eV"}, "+1": {"r²SCAN at the core": "3 C at 1.91–1.92 Å, 3.0 μB", "r²SCAN in the perfect crystal": "4 C at 1.90–1.91 Å, 1.0 μB", "binding_eV": {"r²SCAN": 0.93, "HSE06": 1.4}}, "0": {"r²SCAN at the core": "4 C at 1.95–2.02 Å, 2.0 μB", "r²SCAN in the perfect crystal": "4 C at 1.95–1.96 Å, 2.0 μB", "binding_eV": {"r²SCAN": 0.48, "HSE06": 0.43}}, "−1": {"r²SCAN at the core": "4 C at 2.02–2.09 Å, 3.0 μB", "r²SCAN in the perfect crystal": "4 C at 2.00–2.02 Å, 3.0 μB", "binding_eV": {"r²SCAN": 0.91, "HSE06": 0.96}}, "−2": {"r²SCAN at the core": "leaves electrons in a band", "r²SCAN in the perfect crystal": "4 C at 2.03–2.06 Å, 4.0 μB, and metastable, as freeing carriers to a band gains 0.13 eV"}}, "charge_levels": {"about": "Transitions between the charges that count, in eV above the perfect crystal's valence edge, so with no shallow, hydrogen-like ones. HSE06 has only the charges that r²SCAN makes stable in or near its gap, at the core or in the crystal. The core's are given only within the window in which the clean core stays neutral, as judged by the clean array's bands and by opening a bond to trap two carriers.", "r²SCAN": {"crystal's_gap": 2.61, "in_the_perfect_crystal": {"0/−1": 2.19}, "window": [0.44, 2.44], "at_the_core": {"0/−1": 1.76}, "binding_eV_with_the_Fermi_level_at_the_window's_ends": [0.48, 0.91]}, "HSE06": {"crystal's_gap": 3.14, "in_the_perfect_crystal": {"+1/0": 0.01, "0/−1": 2.36, "−1/−2": 3.04}, "window": [0.72, 2.96], "at_the_core": {"+1/0": 0.98, "0/−1": 1.82}, "binding_eV_with_the_Fermi_level_at_the_window's_ends": [0.69, 0.96]}}, "by_place": {"about": "r²SCAN's binding at each unlike place that it relaxed, with the charge 0 there and in the perfect crystal. The crystal has hexagonal and cubic sites, and the reference is the lower, so a place of the other sort includes their difference.", "columns": ["x from the core's middle (Å)", "y", "the clean site's volume (% over the crystal's)", "nearest atoms", "binding (eV)"], "rows": [[2.5, 0.2, -3.1, "4 C at 1.95–2.02 Å", 0.48], [1.5, -2.3, 3.8, "4 C at 1.95–2.02 Å", 0.35], [0.1, 0.4, 11.1, "3 C at 1.90–1.94 Å", 0.27], [0.0, 0.4, 11.6, "3 C at 1.90–1.93 Å", 0.26], [0.9, 2.8, -4.7, "4 C at 1.92–1.96 Å", 0.19], [11.6, 7.7, -0.7, "4 C at 1.95–1.97 Å", 0.03, "between the dislocations"]]}, "structures_in_r²SCAN": {"about": "Of the main states. Atoms are given in Å from the guest, with z along the line, and at the core y normal to (0001). The crystal's nearest neighbours are 1.89 Å apart. A Löwdin charge depends on its basis, and suits only a comparison of the two places.", "clean_core": {"period_ang": 6.16, "in_6.16_ang_of_line": {"rings_of_3_4_5_or_7_atoms": {"5": 3}, "atoms_without_their_four_usual_neighbours": {"Si bonded to 3 C and 1 Si": 2}}, "shortest_and_longest_bonds_ang": {"Si–C": [1.83, 1.99], "Si–Si": [2.36, 2.36]}, "least_and_greatest_bond_angle_deg": [91, 124]}, "at_the_core": {"ang_from_the_core's_middle": 2.5, "side": "level with its middle", "clean_site's_Voronoi_volume_percent_over_the_crystal's": -3.1, "clean_site's_neighbours": {"C": 4}, "electron's_potential_energy_at_the_clean_site_over_the_far_atoms'_eV": -0.05, "nearest_atoms": "4 C at 1.95–2.02 Å", "ang_off_its_site": 0.13, "host_atoms_that_moved_over_0.3_bonds": 0, "Lowdin_charge_e": 1.09, "moment_added_to_the_cell_muB": 2.0, "guest's_Hirshfeld_moment_muB": 1.97, "atoms": ["Cr 0.00 0.00 0.00", "C -0.81 -0.63 1.66", "C 1.87 -0.59 -0.09", "C 0.18 1.99 0.13", "C -0.92 -0.60 -1.69", "Si -2.39 0.26 -0.97", "Si -2.37 0.26 1.47", "Si -0.98 -2.47 1.24", "Si 1.73 -2.47 -0.23", "Si 0.10 0.05 -3.09", "C -0.09 -3.08 -0.32", "Si -1.54 2.69 0.23", "Si 2.73 0.05 1.48", "Si 1.08 2.56 -1.42", "Si 0.10 0.06 3.12", "Si 2.75 0.04 -1.60", "Si 1.08 2.57 1.66", "Si -1.02 -2.47 -1.89"]}, "in_the_perfect_crystal": {"nearest_atoms": "4 C at 1.95–1.96 Å", "ang_off_its_site": 0.03, "host_atoms_that_moved_over_0.3_bonds": 0, "Lowdin_charge_e": 1.12, "moment_added_to_the_cell_muB": 2.0, "guest's_Hirshfeld_moment_muB": 1.94, "relaxation_volume_from_the_cell's_pressure_ang3": 3.0, "atoms": ["Cr 0.00 0.00 0.00", "C 0.93 -0.61 -1.60", "C 0.93 -0.61 1.60", "C -1.85 -0.61 0.00", "C 0.00 1.96 0.00", "Si 0.90 -2.49 -1.55", "Si 0.90 -2.49 1.55", "Si -1.79 -2.49 0.00", "Si 0.00 0.04 -3.09", "Si 0.00 0.04 3.09", "Si -2.68 0.04 1.55", "Si -2.68 0.04 -1.55", "Si 2.68 0.04 -1.54", "Si 2.68 0.04 1.54", "C 0.00 -3.11 0.00", "Si -0.89 2.55 -1.54", "Si -0.89 2.55 1.54", "Si 1.78 2.55 0.00"]}}, "run_times": ["r²SCAN relaxation of the host alone in the dipole's cell, with a search for lower electronic states, in our DFT code (896 atoms): 552 s on 32 vCPUs (AMD EPYC).", "a search of a defect's sites and shapes, with the learned potential PET-OMat, 2 runs (896 atoms): 143 to 311 s each on 16 vCPUs (Intel Xeon).", "r²SCAN relaxation of the defect in the dipole's cell, with a search for lower electronic states, in our DFT code, 24 runs (896 atoms): 54 to 470 s each on one H100.", "relaxations with a learned potential, and not DFT, 10 runs (896 atoms): 5 to 13 s each on one shared H100.", "r²SCAN relaxation of the host after the guest has left, in the dipole's cell, with a search for lower electronic states, in our DFT code (896 atoms): 34 s on one H100.", "HSE06 single point of the defect in the dipole's cell, with a search for lower electronic states, in our DFT code, 4 runs (896 atoms): 148 to 251 s each on one H100.", "HSE06 single point of the host alone in the dipole's cell, with a search for lower electronic states, in our DFT code (896 atoms): 57 s on one H200.", "r²SCAN relaxation of carriers that the clean core traps, in the dipole's cell, with a search for lower electronic states, in our DFT code, 2 runs (896 atoms): 548 to 551 s each on 32 vCPUs (AMD EPYC).", "HSE06 single point of carriers that the clean core traps, in the dipole's cell, with a search for lower electronic states, in our DFT code (896 atoms): 56 s on one H200.", "dielectric-dependent r²SCAN hybrid single point of the defect in the dipole's cell, with a search for lower electronic states, in our DFT code (896 atoms): 187 s on one H100.", "dielectric-dependent r²SCAN hybrid single point of the host alone in the dipole's cell, with a search for lower electronic states, in our DFT code (896 atoms): 78 s on one H200.", "r²SCAN relaxation of the host alone in the perfect supercell, with a search for lower electronic states, in our DFT code (896 atoms): 455 s on 32 vCPUs (AMD EPYC).", "r²SCAN relaxation of the defect in the perfect supercell, with a search for lower electronic states, in our DFT code, 10 runs (896 atoms): 54 to 304 s each on one H100.", "HSE06 single point of the defect in the perfect supercell, with a search for lower electronic states, in our DFT code, 5 runs (896 atoms): 79 to 262 s each on one H100.", "HSE06 single point of the host alone in the perfect supercell, with a search for lower electronic states, in our DFT code (896 atoms): 61 s on one H200.", "dielectric-dependent r²SCAN hybrid single point of the defect in the perfect supercell, with a search for lower electronic states, in our DFT code (896 atoms): 127 s on one H100.", "dielectric-dependent r²SCAN hybrid single point of the host alone in the perfect supercell, with a search for lower electronic states, in our DFT code (896 atoms): 88 s on one H100."]}